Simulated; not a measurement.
{"material": "amorphous In₈₁Sn₁₁Zn₈ oxide", "nominal_atomic_percent": {"In": 32.21, "O": 60.24, "Sn": 4.37, "Zn": 3.18}, "how_its_cells_were_made": "The learned potential PET-MAD-S 1.6 cooled 6 melts of about 99 atoms (starting temperature 3200 to 3400 K) at 70 to 640 K/ps, with its pressure corrected to DFT's, to 45% of their starting temperature, and then to 300 K in a few ps. VASP, in r²SCAN+rVV10 without spin, then relaxed each glass's atoms and volume at 0 K. Springs kept the hot anions from pairing. So fast a quench leaves more disorder than a real glass has, and the composition may really crystallise or unmix.", "cell": "Number 6 of 6. One cell's values scatter about the glass's.", "atoms_in_the_cell": {"In": 32, "O": 59, "Sn": 4, "Zn": 3}, "structure": {"method": "A learned potential's quench, last relaxed in r²SCAN+rVV10 by our DFT code.", "cubic_cell_side_angstrom": 10.903, "positions_angstrom": {"In": [[8.21, 1.99, 7.6], [1.17, 5.18, 7.86], [1.19, 4.01, 3.46], [0.79, 1.57, 1.47], [3.12, 9.82, 0.36], [0.57, 9.59, 2.69], [9.39, 4.48, 5.38], [6.3, 8.15, 7.01], [5.83, 10.24, 9.49], [7.76, 7.45, 10.52], [9.86, 6.3, 2.36], [10.37, 10.59, 6.85], [1.6, 4.59, 0.25], [3.62, 0.2, 7.38], [9.38, 3.72, 0.04], [3.63, 1.18, 3.65], [4.85, 2.88, 6.27], [0.65, 7.22, 5.28], [4.23, 5.91, 6.19], [2.78, 8.26, 8.1], [3.69, 8.81, 4.26], [6.57, 2.14, 10.3], [4.3, 4.94, 3.04], [0.74, 7.75, 10.63], [1.26, 1.97, 5.91], [3.91, 2.19, 0.84], [7.06, 5.11, 8.01], [4.46, 6.49, 10.02], [8.18, 9.52, 2.47], [9.4, 10.67, 10.29], [7.02, 2.61, 3.29], [6.54, 4.82, 0.96]], "O": [[5.83, 10.18, 7.25], [1.65, 2.0, 3.55], [3.82, 4.24, 4.95], [0.14, 0.38, 5.06], [1.65, 8.6, 4.05], [2.24, 6.45, 6.47], [0.03, 3.56, 1.56], [8.71, 6.09, 4.2], [2.75, 4.09, 1.96], [2.03, 3.24, 7.72], [4.8, 1.84, 8.18], [10.42, 1.54, 10.51], [6.42, 4.85, 3.18], [0.12, 4.1, 9.56], [4.65, 6.9, 4.2], [5.27, 0.64, 0.15], [8.17, 9.45, 0.4], [2.11, 2.41, 10.59], [7.96, 3.41, 9.3], [3.69, 10.05, 9.21], [4.88, 10.51, 4.27], [0.44, 5.87, 3.77], [9.97, 9.63, 8.64], [1.51, 0.55, 7.82], [5.05, 3.55, 10.66], [8.95, 2.93, 3.96], [6.41, 6.21, 6.08], [5.03, 4.48, 7.6], [7.82, 7.35, 8.17], [6.49, 5.79, 9.93], [7.85, 3.8, 6.62], [10.24, 5.87, 6.94], [5.8, 8.36, 10.49], [9.84, 8.35, 2.71], [3.79, 8.96, 2.12], [9.71, 7.24, 9.97], [4.82, 6.06, 1.23], [10.23, 0.3, 2.29], [3.21, 9.28, 6.35], [4.94, 2.51, 2.69], [7.62, 0.6, 9.28], [2.87, 7.87, 10.33], [3.31, 1.49, 5.72], [8.34, 0.33, 6.32], [7.0, 7.74, 2.39], [8.53, 5.58, 0.88], [2.74, 0.6, 1.67], [0.93, 9.66, 0.56], [4.62, 7.23, 7.95], [7.58, 2.91, 1.14], [0.94, 7.38, 8.53], [7.69, 0.3, 3.52], [6.26, 1.87, 5.2], [2.84, 5.16, 9.52], [0.46, 3.8, 5.45], [6.95, 8.71, 5.06], [0.67, 6.25, 1.07], [10.27, 1.87, 7.58], [10.28, 8.53, 6.23]], "Sn": [[9.84, 7.63, 7.98], [6.83, 6.74, 4.15], [6.66, 10.76, 5.28], [0.82, 2.14, 8.98]], "Zn": [[9.6, 1.13, 4.03], [5.27, 7.99, 1.56], [3.84, 3.5, 8.92]]}}, "density": {"method": "The volume that VASP's r²SCAN+rVV10 gave after the learned potential's quench.", "known_error": "It was 4% from the measured density (root mean square) in 45 oxide glasses and dense films.", "g_per_cm3": 6.78}, "thermal_conductivity": {"method": "Calculated by the harmonic theory of Allen and Feldman, in r²SCAN+rVV10 without spin, by our plane-wave PAW DFT code. That relaxed the cell's atoms again at its volume, to 0.003 eV/Å, and found its force constants by perturbation theory, at 500 eV and Γ. They were interpolated to 4×4×4 wavevectors, with the long-ranged forces of the Born charges. A mode's diffusivity sums its couplings to the others by the heat flux, and we gave that sum's delta function a Gaussian's standard deviation of 1 meV, which is four spacings of the lower half of the modes. The modes have Bose–Einstein statistics, and the structure is frozen at every temperature. Anharmonicity, the long free paths of sound waves, any electrons' heat and a film's interfaces are left out.", "known_error": "It usually reads low, and it failed its check on films. For about 55 bulk oxide glasses at room temperature, it gave a median 0.8 of the measured value, and 0.65 to 1.1 for eight in ten. About a quarter of those were measured as diffusivities, which we multiplied by our own heat capacities. For 19 oxide and nitride films the median was 0.8 too, but that range was 0.5 to 1.6, and it predicted the changes between one laboratory's films no better than assuming none. In–Zn and In–Ga–Zn oxides read 0.45 to 0.75, and no oxide of Hf or Zr could be checked. Other temperatures are nearly unchecked, and the cold values can be much lower still, as Si₃N₄'s was at 100 K.", "cautions": ["Some of these results are doubtful; see the notes after them."], "at_300_k_w_per_m_k": 0.783, "along_x_y_and_z_at_300_k_w_per_m_k": [0.75, 0.793, 0.807], "by_temperature_w_per_m_k": {"100 K": 0.445, "150 K": 0.58, "200 K": 0.674, "250 K": 0.739, "300 K": 0.783, "400 K": 0.837, "500 K": 0.865, "600 K": 0.882}, "notes_on_the_results": {"cautions": ["In this cell, some interpolated modes away from Γ are imaginary, and are left out."]}}, "dielectric_response": {"method": "Perturbation theory in r²SCAN+rVV10 by our DFT code, on a shifted 2×2×2 mesh, with the ions' part from the harmonic modes at Γ. One soft mode can dominate that part in a cell.", "known_error": "These weren't themselves checked against measurements. In 356 oxide cells both constants were a median 2% above those of a method in VASP, whose static constant erred by about 25% against measured oxides. That one was 1.6 to 1.8 times too high for five of nine films with much La or Zr, and only 0.4 to 0.6 of the four highest measured constants, those of Nb₂O₅, SrTa₂O₆, LaLuO₃ and a bismuth borate.", "electronic_dielectric_constant": 4.53, "static_dielectric_constant": 15.5, "mean_born_charges_e": {"In": 3.26, "O": -2.15, "Sn": 4.05, "Zn": 2.15}}, "notes_on_the_results": {"remarks": ["3 of the 6 melts showed Bragg peaks at first, and ended amorphous only when cooled again, faster."]}, "run_times": ["r²SCAN+rVV10 relaxation, perturbation theory with a field and Allen–Feldman sums in our DFT code (98 atoms): 626 s on 16 vCPUs (AMD EPYC)."]}